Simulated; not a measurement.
{"formula": "Ca3BiBr3", "space_group": "Pm-3m", "property": "orbital make-up of the electronic states", "method": {"name": "r²SCAN+rVV10, with Löwdin's projections of the states", "program": "our DFT code", "known_error": "In our tests on 61 crystals, our DFT code and VASP agreed within 0.05 eV on a centre and 1 point on a share nine times in ten, but another choice of orbitals often changes a share by 10 to 60% of itself, and typically moves a centre by 0.1 eV, or by 0.3 for an early metal's d and 0.7 for a metal's p."}, "notes": ["Our DFT code projects the states on free atoms' orbitals, made orthogonal by Löwdin's method, and our own script averages over energy, so counts and shares are approximate.", "A shell's centre is the mean energy of the middle 80% of its filled states, over all its element's atoms, and its marks are the means around their 10% and 90% points. Its count includes its share of the bonds, so a formally empty shell has one too.", "Energies are from the valence-band top, and states are counted down to −17 eV. A shell may have gaps between its marks, so its centre is a mean and needn't be a level. Weight in a distant band can pull a mark far out, and the centre too.", "The shares of the highest filled and the lowest empty state are means over any states that are degenerate with them. Those within 0.3 eV can differ, since a flatter band nearby can outweigh that state.", "The rest of the states lies in shells that aren't named, such as most elements' outer s, or in no orbital, as between the atoms. Most metals' empty p shells aren't projected on, so their neighbours' counts and shares take in part of that weight.", "The empty d shell of Ca is projected on for the shares, and not for the counts.", "The d shell of Ca is wide enough to take in part of the neighbours' states, so its weight in the filled states can be too high.", "These states are calculated without spin–orbit coupling, which would split Bi 6p and Br 4p.", "The remaining notes are on the crystal's structure and ground state.", "Without spin–orbit coupling, the gap in r²SCAN+rVV10 of a compound of Pb, Bi or Po can be far wider than the real one, as it is in PbTe and Bi₂Te₃.", "With spin–orbit coupling a gap in r²SCAN+rVV10 is usually too narrow, so it needn't be nearer the real one than the gap without."], "values": {"filled_shells": {"Bi 6s": {"electrons_per_atom": 1.8, "centre_eV": -9.74, "lower_mark_eV": -9.8, "upper_mark_eV": -9.5}, "Bi 6p": {"electrons_per_atom": 5.1, "centre_eV": -0.95, "lower_mark_eV": -1.8, "upper_mark_eV": -0.5}, "Br 4p": {"electrons_per_atom": 5.8, "centre_eV": -3.84, "lower_mark_eV": -4.5, "upper_mark_eV": -2.9}}, "shares_within_0.3_eV_of_the_valence_band_top_percent": {"Bi 6p": 83, "Ca 3d": 7, "Br 4p": 7, "the rest": 3}, "shares_within_0.3_eV_of_the_conduction_band_bottom_percent": {"Ca 3d": 92, "Bi 6p": 1, "Br 4p": 1, "the rest": 7}, "shares_of_the_highest_filled_state_percent": {"Bi 6p": 90, "Br 4p": 8, "the rest": 2}, "shares_of_the_lowest_empty_state_percent": {"Ca 3d": 94, "the rest": 6}}, "structure": {"cell": {"a": 6.11}, "sites": [["Ca", "3c", 0, 0.5, 0.5], ["Bi", "1b", 0.5, 0.5, 0.5], ["Br", "3d", 0.5, 0, 0]], "relaxed_in": "r²SCAN+rVV10", "starting_structure": "a calculated one, made by putting other elements into a structure from the Materials Project or the Crystallography Open Database and relaxing it with the learned potential PET-OMat"}, "ground_state": {"method": "r²SCAN+rVV10", "program": "our DFT code", "energy_above_hull_meV_per_atom": 19, "magnetic_order": "none"}, "run_times": {"this_property": ["Our DFT code, r²SCAN+rVV10 single point with density of states, 2 runs (7 atoms, 4×4×4 k-mesh, 9×9×9 k-mesh for the density of states): 6 to 7 s each on 16 vCPUs (Intel Xeon).", "Of these, the runs added for the analysis of the shells (methods run: r²SCAN+rVV10) used 96 vCPU-seconds.", "Of these, the runs added for the analysis of the band edges (methods run: r²SCAN+rVV10) used 1.9 vCPU-minutes.", "A calculation may also rest on runs that weren't added for it."]}}